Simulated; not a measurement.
{"material": "amorphous Si₀.₆Sr₀.₄O₀.₉₇N₀.₄₂ on InGaSb₂", "family": "amorphous insulators on silicon, germanium and other cubic channels", "design": {"channel": "InGaSb2", "host": "Si", "guest": "Sr", "share": 0.4, "nitrogen": 0.3}, "what": "one cell of amorphous Si₀.₆Sr₀.₄O₀.₉₇N₀.₄₂", "formula": "Sr19N20O47Si29", "method": "Quenched from the melt with the learned potential PET-MAD, which also gave the vibrations, and relaxed with its cell in r²SCAN (our DFT code). The gap with vibrations is from one snapshot, so its difference from the gap at rest is noisy. A gap is at Γ. It passes over one filled level for every 20 anions, and up to as many empty ones that are spread over fewer than ten atoms. The optical permittivity is from r²SCAN in VASP.", "check_against_measurements": {"summary": "This method failed its check, against internal photoemission from one group on 12 channels and photoemission from seven groups on silicon. Between channels, a change in the insulator's conduction edge over the channel's valence edge was 0.68 eV off (root mean square), where 0.5 was allowed and predicting no change gives 0.70. A change of insulator was 0.69 eV off for electrons, against 0.64, and 0.87 for holes, against 0.92. Without silica, both were about twice as far off as predicting no change. Against internal photoemission, the conduction edges of insulators other than silica lay 0.5 eV too low on silicon, on average, and 0.5 eV too high on germanium. Barriers for holes were 0.7 eV too high on average, and Al₂O₃'s and HfO₂'s on silicon 0.9 to 2.3 eV too high. Nine of the alloy channels weren't compared, SiGe among them. The channel's gap, which the barrier for electrons subtracts, is unchecked, as are the density, the permittivity and the bonds.", "properties": {}}, "caveats": ["By our own rule, a cell is partly crystallised if its cations' strongest Bragg peak is over half a perfect crystal's. Glassy ones have 0.15 to 0.4 of it, and some lie between.", "The hybrid's gaps of these glasses can miss those of real films by about 2 eV either way. Silica's is 9.9 eV against a measured 8.9 (Afanas'ev and Stesmans, 2000)."], "quench_ps": 13.8, "partly_crystallised": false, "density_g_cm3": 3.321, "optical_permittivity_zz": 2.863, "gap_ev": {"r2scan": 3.629, "hse06": 4.518, "dielectric_dependent_pbe0": 6.104, "dielectric_dependent_pbe0_with_vibrations": 5.231}, "cations": {"Si": {"anions_around": 3.966, "median_bond_angstrom": 1.672}, "Sr": {"anions_around": 6.053, "median_bond_angstrom": 2.594}}, "largest_force_left_ev_angstrom": 0.027, "structure_from_learned_potential": {"lattice_angstrom": [[12.089, 0.0, 0.0], [0.0, 12.089, 0.0], [0.0, 0.0, 12.089]], "sites_fractional": [["Si", 0.9095, 0.4029, 0.66], ["O", 0.9453, 0.2838, 0.2479], ["O", 0.39, 0.4782, 0.5637], ["O", 0.3117, 0.8274, 0.0176], ["N", 0.5113, 0.7353, 0.7414], ["O", 0.1044, 0.9414, 0.7399], ["Si", 0.328, 0.4406, 0.4497], ["Si", 0.3532, 0.1308, 0.04], ["N", 0.2375, 0.7346, 0.303], ["Sr", 0.4196, 0.3642, 0.8859], ["N", 0.6342, 0.3898, 0.8827], ["O", 0.5367, 0.1223, 0.4434], ["Sr", 0.3392, 0.3412, 0.1915], ["Sr", 0.9909, 0.7392, 0.1241], ["Sr", 0.2096, 0.9903, 0.5716], ["O", 0.8503, 0.6912, 0.7087], ["O", 0.6643, 0.0863, 0.8522], ["Sr", 0.5052, 0.8401, 0.9577], ["O", 0.5592, 0.9303, 0.6194], ["O", 0.3456, 0.8649, 0.6743], ["Si", 0.1625, 0.8429, 0.2798], ["Si", 0.6444, 0.728, 0.229], ["N", 0.5845, 0.1973, 0.2367], ["O", 0.3056, 0.6573, 0.6699], ["Si", 0.8954, 0.7981, 0.6304], ["Si", 0.2235, 0.9191, 0.0572], ["O", 0.1587, 0.3101, 0.308], ["N", 0.472, 0.984, 0.8204], ["O", 0.8891, 0.912, 0.7053], ["N", 0.8211, 0.4154, 0.7657], ["O", 0.4528, 0.7448, 0.5194], ["N", 0.2673, 0.5257, 0.2011], ["Sr", 0.882, 0.4866, 0.2164], ["O", 0.0783, 0.2265, 0.4957], ["Si", 0.531, 0.1038, 0.8628], ["Sr", 0.1979, 0.7919, 0.8308], ["O", 0.5238, 0.3355, 0.0743], ["N", 0.0966, 0.3832, 0.1082], ["O", 0.6457, 0.5639, 0.7549], ["Si", 0.1897, 0.2341, 0.4171], ["Si", 0.0538, 0.5621, 0.936], ["O", 0.483, 0.2081, 0.794], ["Sr", 0.4613, 0.2371, 0.5887], ["N", 0.2359, 0.4355, 0.7201], ["N", 0.9385, 0.5145, 0.01], ["N", 0.7741, 0.7089, 0.1648], ["Si", 0.6325, 0.1631, 0.3624], ["Si", 0.7431, 0.8261, 0.0845], ["O", 0.0224, 0.7449, 0.6327], ["O", 0.7229, 0.8092, 0.9531], ["Si", 0.2198, 0.0835, 0.2405], ["Si", 0.4108, 0.7468, 0.6442], ["Si", 0.1019, 0.4252, 0.7413], ["Sr", 0.3792, 0.6643, 0.1229], ["O", 0.8235, 0.8106, 0.5232], ["Si", 0.0036, 0.3852, 0.9942], ["N", 0.4933, 0.1166, 0.0136], ["O", 0.651, 0.7842, 0.3518], ["Si", 0.447, 0.9678, 0.6848], ["Si", 0.5273, 0.6155, 0.8059], ["Si", 0.0687, 0.2024, 0.63], ["O", 0.6139, 0.8386, 0.1414], ["Si", 0.9881, 0.003, 0.7385], ["O", 0.6398, 0.3758, 0.636], ["O", 0.4345, 0.5214, 0.7677], ["O", 0.3028, 0.2454, 0.995], ["O", 0.2783, 0.3133, 0.4814], ["N", 0.2216, 0.1052, 0.3765], ["O", 0.9574, 0.0681, 0.8499], ["N", 0.8515, 0.3693, 0.5387], ["N", 0.0196, 0.3106, 0.7006], ["O", 0.5545, 0.6318, 0.2194], ["N", 0.0834, 0.4305, 0.8825], ["O", 0.0332, 0.8597, 0.2949], ["O", 0.6919, 0.2328, 0.0362], ["Sr", 0.6851, 0.9062, 0.769], ["Si", 0.575, 0.1991, 0.1028], ["N", 0.0078, 0.512, 0.6702], ["Sr", 0.8085, 0.2223, 0.8529], ["Sr", 0.7476, 0.5929, 0.9544], ["Sr", 0.6445, 0.6775, 0.536], ["O", 0.3313, 0.1324, 0.1759], ["O", 0.2647, 0.0364, 0.9962], ["Sr", 0.146, 0.1965, 0.8758], ["Sr", 0.5934, 0.4377, 0.2798], ["O", 0.9614, 0.2594, 0.9828], ["O", 0.1815, 0.1602, 0.6813], ["O", 0.1125, 0.152, 0.175], ["O", 0.9811, 0.0941, 0.6317], ["O", 0.3857, 0.057, 0.6074], ["O", 0.7119, 0.4476, 0.0987], ["O", 0.682, 0.4991, 0.4519], ["O", 0.6801, 0.2854, 0.4257], ["Si", 0.197, 0.5958, 0.3066], ["Si", 0.1419, 0.5245, 0.1358], ["O", 0.4179, 0.4143, 0.3577], ["N", 0.2194, 0.9465, 0.2004], ["Sr", 0.8243, 0.8923, 0.3369], ["N", 0.0658, 0.5791, 0.2472], ["Si", 0.979, 0.6391, 0.7112], ["O", 0.8332, 0.9196, 0.1175], ["Si", 0.0705, 0.2837, 0.2065], ["Si", 0.6853, 0.4308, 0.759], ["Sr", 0.8841, 0.2074, 0.4214], ["Si", 0.33, 0.5225, 0.678], ["N", 0.1469, 0.6138, 0.0232], ["O", 0.031, 0.6575, 0.8367], ["O", 0.7398, 0.0788, 0.3649], ["O", 0.2317, 0.531, 0.4228], ["Si", 0.7155, 0.3867, 0.5165], ["Sr", 0.9596, 0.0536, 0.0531], ["O", 0.5262, 0.6282, 0.9393], ["Sr", 0.5085, 0.9259, 0.4291], ["Si", 0.65, 0.3645, 0.0158], ["O", 0.0992, 0.8939, 0.0159]]}, "structure_after_r2scan": {"lattice_angstrom": [[12.35, 0.578, -0.057], [0.578, 12.128, 0.096], [-0.057, 0.096, 11.75]], "sites_fractional": [["Si", 0.9083, 0.4052, 0.6514], ["O", 0.9663, 0.2803, 0.2509], ["O", 0.3738, 0.4862, 0.562], ["O", 0.3063, 0.7954, 0.0278], ["N", 0.4998, 0.7182, 0.7234], ["O", 0.1073, 0.9382, 0.7387], ["Si", 0.3167, 0.4409, 0.4489], ["Si", 0.379, 0.1154, 0.0397], ["N", 0.1817, 0.7345, 0.3055], ["Sr", 0.4057, 0.3537, 0.8776], ["N", 0.6337, 0.38, 0.8762], ["O", 0.595, 0.1159, 0.4615], ["Sr", 0.331, 0.3455, 0.1772], ["Sr", 0.9685, 0.7388, 0.1436], ["Sr", 0.2273, 0.9932, 0.5805], ["O", 0.8377, 0.7282, 0.649], ["O", 0.6833, 0.0883, 0.8505], ["Sr", 0.493, 0.8192, 0.9453], ["O", 0.5722, 0.9017, 0.6147], ["O", 0.3554, 0.8799, 0.6961], ["Si", 0.1437, 0.8604, 0.2686], ["Si", 0.6424, 0.7405, 0.2427], ["N", 0.5768, 0.1948, 0.2442], ["O", 0.2922, 0.6754, 0.6691], ["Si", 0.9292, 0.8212, 0.6132], ["Si", 0.2446, 0.9134, 0.0584], ["O", 0.174, 0.3053, 0.3099], ["N", 0.5063, 0.9811, 0.8189], ["O", 0.8966, 0.9298, 0.6933], ["N", 0.8206, 0.402, 0.7594], ["O", 0.4148, 0.774, 0.5071], ["N", 0.245, 0.5399, 0.1883], ["Sr", 0.8668, 0.4775, 0.2354], ["O", 0.1056, 0.2101, 0.4997], ["Si", 0.5522, 0.1006, 0.8623], ["Sr", 0.1681, 0.7661, 0.8471], ["O", 0.5175, 0.3336, 0.0687], ["N", 0.1107, 0.3767, 0.1026], ["O", 0.6395, 0.5512, 0.7387], ["Si", 0.2125, 0.2276, 0.4218], ["Si", 0.9959, 0.5542, 0.9391], ["O", 0.4934, 0.2044, 0.7893], ["Sr", 0.4847, 0.2317, 0.5869], ["N", 0.2193, 0.4678, 0.7265], ["N", 0.9159, 0.4826, 0.0273], ["N", 0.7658, 0.7083, 0.1744], ["Si", 0.6576, 0.1699, 0.3584], ["Si", 0.7293, 0.823, 0.0834], ["O", 0.0258, 0.7397, 0.6825], ["O", 0.7068, 0.7971, 0.9512], ["Si", 0.2459, 0.077, 0.2432], ["Si", 0.3929, 0.7569, 0.6405], ["Si", 0.0915, 0.4388, 0.7376], ["Sr", 0.3648, 0.6894, 0.202], ["O", 0.9371, 0.8533, 0.4853], ["Si", 0.0082, 0.3703, 0.9957], ["N", 0.5149, 0.1142, 0.0139], ["O", 0.6523, 0.8036, 0.3641], ["Si", 0.4674, 0.9589, 0.6854], ["Si", 0.5214, 0.6015, 0.7958], ["Si", 0.0841, 0.2046, 0.6394], ["O", 0.6041, 0.8456, 0.144], ["Si", 0.9914, 0.0086, 0.7388], ["O", 0.6466, 0.3636, 0.6265], ["O", 0.4237, 0.5194, 0.7673], ["O", 0.3084, 0.2224, 0.9872], ["O", 0.2898, 0.3106, 0.4871], ["N", 0.2585, 0.099, 0.382], ["O", 0.9569, 0.06, 0.8587], ["N", 0.8537, 0.3746, 0.5249], ["N", 0.0317, 0.3245, 0.6853], ["O", 0.5545, 0.6512, 0.2472], ["N", 0.0564, 0.436, 0.8775], ["O", 0.022, 0.9127, 0.2488], ["O", 0.6954, 0.2325, 0.0474], ["Sr", 0.7078, 0.9058, 0.7723], ["Si", 0.5803, 0.198, 0.106], ["N", 0.9838, 0.5223, 0.6629], ["Sr", 0.8155, 0.2199, 0.866], ["Sr", 0.7343, 0.5838, 0.9566], ["Sr", 0.619, 0.6888, 0.5423], ["O", 0.3539, 0.1171, 0.1781], ["O", 0.3194, 0.0056, 0.9999], ["Sr", 0.1522, 0.1327, 0.9015], ["Sr", 0.5799, 0.4457, 0.2806], ["O", 0.983, 0.2427, 0.9889], ["O", 0.1907, 0.1531, 0.7035], ["O", 0.1379, 0.1488, 0.176], ["O", 0.9914, 0.1106, 0.639], ["O", 0.4099, 0.0529, 0.5982], ["O", 0.6888, 0.447, 0.1025], ["O", 0.6705, 0.5061, 0.4498], ["O", 0.6896, 0.2957, 0.4098], ["Si", 0.1651, 0.5929, 0.3026], ["Si", 0.1209, 0.525, 0.1255], ["O", 0.4027, 0.4235, 0.3492], ["N", 0.2398, 0.9377, 0.2076], ["Sr", 0.8166, 0.9066, 0.3318], ["N", 0.0427, 0.5666, 0.2455], ["Si", 0.9396, 0.6447, 0.7111], ["O", 0.8189, 0.9107, 0.1053], ["Si", 0.0875, 0.2808, 0.2065], ["Si", 0.6865, 0.4187, 0.7515], ["Sr", 0.9084, 0.2008, 0.4289], ["Si", 0.3162, 0.5377, 0.6787], ["N", 0.0884, 0.6194, 0.0119], ["O", 0.9232, 0.6436, 0.8502], ["O", 0.7757, 0.1007, 0.3378], ["O", 0.2105, 0.5271, 0.4205], ["Si", 0.7182, 0.3898, 0.5075], ["Sr", 0.954, 0.0481, 0.0804], ["O", 0.5327, 0.6167, 0.9306], ["Sr", 0.4988, 0.9574, 0.4261], ["Si", 0.6404, 0.3633, 0.0152], ["O", 0.1243, 0.9331, 0.0048]]}, "run_times": ["r²SCAN and HSE06 on the channel's crystal in our DFT code (8 atoms): 296 s on 16 vCPUs (Intel Xeon).", "melt, quench and vibrations of the glass with PET-MAD, 6 runs (115 atoms): 3,086 to 3,284 s each on 4 vCPUs (AMD EPYC).", "r²SCAN relaxation of the glass in our DFT code, 6 runs (115 atoms): 226 to 850 s each on 16 vCPUs (AMD EPYC, Intel Xeon).", "levels of the glass in our DFT code, once with HSE06 and twice with dielectric-dependent PBE0, 6 runs (115 atoms): 249 to 459 s each on 16 vCPUs (AMD EPYC, Intel Xeon).", "melt and quench of the insulator on the channel with PET-MAD, 10 runs (285 atoms): 802 to 4,012 s each on 16 vCPUs (AMD EPYC, Intel Xeon).", "r²SCAN relaxation of the stack in our DFT code, 10 runs (285 atoms): 461 to 1,709 s each on 16 vCPUs (AMD EPYC, Intel Xeon)."]}